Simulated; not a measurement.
{"property": "XPS core-level shifts at a defect", "host": "wurtzite GaN", "formula": "GaN", "space_group": "P6_3mc", "defect": "a vacancy of Ga next to an interstitial F", "symbol": "v_Ga–F_i(-2)", "charge": -2, "series": ["Core-level shifts of F in wurtzite GaN", "Core-level shifts of the host's atoms around an interstitial guest next to a vacancy of Ga in wurtzite GaN"], "method": "Every value is calculated by DFT, and not measured, in the plane-wave PAW program VASP 6.6.1. The cell has 156 sites, on a lattice from r²SCAN in our DFT code, with one mean-value k-point, a cutoff of 410 eV, a finer grid for the density than usual and the PAW files F, Ga_d_GW and N. The start is the lowest state of this charge in an earlier search of many sites, shapes and spins, in r²SCAN and HSE06. Its relaxation is in the meta-GGA r²SCAN, as a closed shell. That state's bonds, charges and core levels are used to choose at most three atoms, within 5.5 Å of the defect. On that structure, r²SCAN, the screened hybrid HSE06 and the GGA PBEsol give each one's binding energy as the difference of two total energies (ΔSCF), without and with a whole core hole. Its electron leaves the cell, the valence electrons relax, and the atoms and the other core electrons are held. The hole has no spin, and there is no spin–orbit coupling. Such an energy holds a constant of the PAW file, so only its shift is given, from a reference in the same supercell. Our own code aligns each cell with the perfect one by its far atoms' core levels, and takes out the potential of a charged defect's images, as Kumagai and Oba's point charges (Phys. Rev. B 89, 195205) in the crystal's calculated static permittivity. Bader charges are from critic2, with the smooth valence density summed in the whole density's basins, so they can differ from all-electron ones. The warm-ups start from neutral atoms' density, which in a charged cell draws a harmless warning from VASP's mixer (BRMIX).", "definitions": "A positive shift is to a higher binding energy. It's that between two peaks of one sample, with one Fermi level, in the limit of few defects. A defect that moves the Fermi level also moves all the peaks together, which isn't counted. A charged defect's own potential is counted, with no screening by free carriers or by a nearby defect of the other sign. The initial-state part is from the Kohn–Sham core level in the ground state, and the screening part is the rest, which is negative where the electrons screen the hole better than at the reference. The final state is the one that an SCF with a closed shell reached, and there are no satellites, widths or intensities. Few atoms lie beside a dilute defect, so a shift doesn't show that its peak could be seen. A small v is a vacancy.", "lab_check": "This method missed its lab check, whose mark was a mean miss of 25%. On 36 shifts of a host's atom with one or two known bonds changed, r²SCAN's mean miss was 0.63 eV, or 56% of the measured shifts' mean size (59% in HSE06 and 52% in PBEsol). Of the 34 that were measured at 0.3 eV or more, it gave 33 the right sign and 1 almost no shift, but it gave the smaller shift of Si–H in silicon the wrong sign. All are lines of O, C, Si, Ge or As, so no metal's line was checked, and none was measured at a lone defect in a bulk crystal. They are of the same bond at a surface, at an interface or in a film, where its strain, screening and charge differ. Our shift was too large in 13 of the 14 where our defect was charged (mostly O–H), and too small in 15 of the 22 where it was neutral. On 6 shifts between two forms of a guest, mostly in heavily doped or implanted samples, r²SCAN's mean miss was 2.55 eV (89%), with every sign right. Most of that miss is from two shifts in SiO₂ between forms of opposite charge, which it made about 2.5 times too large.", "known_error": "In our tests in r²SCAN, a cell about twice as large moved 35 shifts at 16 charged defects by a mean 0.02 eV (1.5% of their mean size) and at most 0.08, and 12 shifts at 6 neutral ones by a mean 0.04 eV (6%) and at most 0.15, at a deep defect in silicon. A cutoff of 600 eV with harder PAW files for the light elements moved 20 shifts by a mean 0.01 eV (0.7%). Like atoms' core levels in the perfect cells differ by up to 0.04 eV, and mostly by under 0.01, so a shift of under 0.1 eV means little. Searching 61 defects again, with three times the random moves, found a lower state at 7 of their 183 stable charges (4%).", "lines": [{"line": "F 1s", "atom": "F1", "which": "the defect's own F", "neighbours_in_r²SCAN": "1 N at 1.47 Å", "Bader_charge_in_r²SCAN_e": -0.4, "against": "the line of F_N(+2) in the same crystal", "note": "With the hole the lowest empty level lies only 0.17 eV in PBEsol above the highest filled one, at this k-point. So some charge may have fallen towards that hole, or another final state may lie close by, and this shift is less sure.", "shift_eV": {"r²SCAN": -2.83, "HSE06": -2.71, "PBEsol": -2.67}, "agreement_between_methods": "The three methods agree on the sign. They span 0.16 eV, or 6% of their mean size.", "parts_in_r²SCAN_eV": {"initial_state": -2.74, "screening": -0.09}, "alignment_and_images_included_in_r²SCAN_eV": -1.37, "reference_sites_in_r²SCAN": [{"neighbours": "4 Ga at 2.19 to 2.28 Å", "Bader_charge_e": -0.83}]}, {"line": "N 1s", "atom": "N2", "which": "the N whose bonds the defect changes most, or one of several such, which is on or near a site of its own, 1.5 Å from the nearest part of the defect", "neighbours_in_r²SCAN": "1 F at 1.47 Å and 3 Ga at 1.95 to 1.96 Å", "Bader_charge_in_r²SCAN_e": -0.83, "against": "the line of N in the perfect crystal", "shift_eV": {"r²SCAN": 1.33, "HSE06": 1.59, "PBEsol": 1.15}, "agreement_between_methods": "The three methods agree on the sign. They span 0.44 eV, or 32% of their mean size.", "parts_in_r²SCAN_eV": {"initial_state": 1.26, "screening": 0.07}, "alignment_and_images_included_in_r²SCAN_eV": -0.71, "reference_sites_in_r²SCAN": [{"neighbours": "4 Ga at 1.95 Å", "Bader_charge_e": -1.61}]}, {"line": "N 1s", "atom": "N4", "which": "of the N at and around the defect, the one with the largest initial-state shift, which is on or near a site of its own, 2.6 Å from the nearest part of the defect", "neighbours_in_r²SCAN": "3 Ga at 1.84 Å", "Bader_charge_in_r²SCAN_e": -1.58, "against": "the line of N in the perfect crystal", "shift_eV": {"r²SCAN": -2.28, "HSE06": -2.36, "PBEsol": -2.21}, "agreement_between_methods": "The three methods agree on the sign. They span 0.15 eV, or 7% of their mean size.", "parts_in_r²SCAN_eV": {"initial_state": -2.34, "screening": 0.06}, "alignment_and_images_included_in_r²SCAN_eV": -0.69, "reference_sites_in_r²SCAN": [{"neighbours": "4 Ga at 1.95 Å", "Bader_charge_e": -1.61}]}], "structure_in_r²SCAN": {"shape": "One F lies 0.80 Å from a 4-fold site of Ga, with 1 N at 1.47 Å.", "largest_force_eV_per_Å": 0.03, "triplet_above_the_closed_shell_at_this_structure_and_k_point_eV": 2.23, "nearest_and_most_shifted_atoms": {"columns": "atom, x, y and z (Å from the defect's middle), Bader charge (e), and initial-state shift (eV; F 1s, Ga 2p and N 1s) from its own site in the perfect crystal, or for one of the defect's own atoms from its reference", "rows": ["F1 0.000 0.000 0.000 -0.40 -2.74", "N2 1.172 -0.666 -0.580 -0.83 +1.26", "N3 -0.697 0.407 2.445 -1.59 -2.31", "N4 -2.487 -0.626 -0.562 -1.58 -2.34", "Ga5 0.936 -2.451 0.172 +1.62 -0.43", "N6 -0.685 2.484 -0.558 -1.58 -2.33", "Ga7 2.599 0.427 0.176 +1.62 -0.42", "Ga8 0.921 -0.521 -2.522 +1.62 -0.40", "Ga9 0.880 -0.503 2.740 +1.62 -0.99", "N10 -0.672 0.399 -3.071 -1.60 -0.60", "Ga11 -2.280 -2.311 0.148 +1.62 -1.09", "Ga12 0.880 3.146 0.152 +1.62 -1.09", "N13 0.918 -2.363 2.103 -1.61 -0.52", "N14 2.510 0.397 2.106 -1.61 -0.51", "Ga15 -2.278 -0.516 -2.391 +1.61 -1.09", "Ga16 -0.682 2.245 -2.387 +1.61 -1.09", "Ga17 -0.685 2.226 2.726 +1.62 -1.11", "Ga18 -2.269 -0.508 2.730 +1.62 -1.12", "Ga19 -2.252 3.141 0.148 +1.62 -1.15", "Ga20 -3.845 0.393 0.145 +1.62 -1.14"]}, "references": {"F_N(+2)": "One F lies on a 4-fold site of N, with 4 Ga at 2.19 to 2.28 Å."}, "primitive_cell_Å": ["3.1839 0.0000 0.0000", "-1.5920 2.7574 0.0000", "0.0000 0.0000 5.1846"], "supercell_matrix": [[3, -1, 1], [-2, -3, 2], [1, -2, -2]], "nearest_image_Å": 12.6}, "run_times": ["r²SCAN relaxation in VASP, with core levels and a triplet's single point, 2 runs (156 atoms): 1,129 to 1,461 s each on 16 vCPUs (AMD EPYC).", "r²SCAN relaxation of the perfect cell in VASP, with core levels (156 atoms): 701 s on 16 vCPUs (AMD EPYC).", "r²SCAN single point in VASP, and its Bader charges in critic2, 3 runs (156 atoms): 605 to 793 s each on 16 vCPUs (AMD EPYC).", "r²SCAN single points without a core hole and with each, in VASP, from a semilocal warm-up, 3 runs (156 atoms): 970 to 1,718 s each on 16 vCPUs (AMD EPYC).", "HSE06 single point without a core hole, in VASP, from a semilocal warm-up, 3 runs (156 atoms): 2,954 to 3,532 s each on 16 vCPUs (AMD EPYC).", "HSE06 single point with a core hole, in VASP, from a semilocal warm-up, 5 runs (156 atoms): 1,786 to 3,754 s each on 16 vCPUs (AMD EPYC, Intel Xeon).", "PBEsol single points without a core hole and with each, in VASP, from a semilocal warm-up, 3 runs (156 atoms): 486 to 980 s each on 16 vCPUs (AMD EPYC).", "PBEsol single point without a core hole, in VASP, from a semilocal warm-up (156 atoms): 181 s on 16 vCPUs (Intel Xeon)."]}